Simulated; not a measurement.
{"formula": "HgBeS2", "space_group": "P-4m2", "property": "relaxed structure and formation energy", "method": {"name": "r²SCAN", "program": "dft", "known_error": "On compounds other than oxides and halides in our tests, it missed measured formation enthalpies by 0.06 eV per atom and volumes by 1.6% on average. Its competing phases and elements may have used any of our builds. Put on one zero, their energies agreed within 0.13 meV per atom in nine of ten, but about one magnetic run in fifty ended in another state."}, "notes": ["A learned potential took the relaxation's first steps, and DFT finished it. No distortion of lower symmetry was looked for, except any that an order of spins or orbitals brings, so the crystal may be unstable against one.", "The values with spin–orbit coupling rest on a further run, with no atom moved. All the others leave it out.", "The hull is built from a list of measured and predicted phases of these elements, in the same method. Most of those were relaxed by a learned potential and then loosely by DFT, which in a few left the potential's cell as it was.", "The formation energy is relative to solid Hg, hcp Be and orthorhombic S₈.", "Our list of phases has no other structure of this formula, so none was compared.", "The gap in r²SCAN is typically 20 to 30% too narrow, by our tests."], "values": {"formation_energy_eV_per_atom": -0.63, "energy_above_hull_meV_per_atom": 101, "cohesive_energy_eV_per_atom": 3.17, "band_gap_eV": 1.48, "gap_is_direct": true, "least_direct_gap_eV": 1.48, "density_g_per_cm3": 5.83, "volume_Å3_per_atom": 19.5, "magnetic_order": "none", "formation_energy_with_spin_orbit_eV_per_atom": -0.64, "band_gap_with_spin_orbit_eV": 1.47, "least_direct_gap_with_spin_orbit_eV": 1.47, "dimensions_of_bonding": 3, "is_polar": false, "nearest_neighbours_Å": {"Be–S": 2.16, "Hg–S": 2.54}, "neighbours": {"Hg": "4 S at 2.54 Å [HgS₄ tetrahedron, angles 94 to 118°]", "Be": "4 S at 2.16 Å [BeS₄ tetrahedron, angles 105 to 119°]", "S": "2 Be at 2.16 Å (119° apart) and 2 Hg at 2.54 Å"}, "shortest_distances_of_other_pairs_Å": {"Hg–Hg": 3.71, "Be–Be": 3.71, "Hg–Be": 3.86}, "lowest_mixture_of_other_formulas": [{"formula": "BeS", "space_group": "F-43m", "share_of_atoms": 0.5, "formation_energy_eV_per_atom": -1.222, "structure_is_from": "the Materials Project"}, {"formula": "HgS", "space_group": "P3_221", "share_of_atoms": 0.5, "formation_energy_eV_per_atom": -0.24, "structure_is_from": "the Materials Project"}], "energy_above_that_mixture_meV_per_atom": 101}, "structure": {"cell": {"a": 3.706, "c": 5.678}, "sites": [["Hg", "1a", 0, 0, 0], ["Be", "1c", 0.5, 0.5, 0.5], ["S", "2g", 0, 0.5, 0.3059]], "relaxed_in": "r²SCAN", "before_relaxation": {"source": "a calculated one from the Open Quantum Materials Database", "space_group": "P-4m2", "cell": {"a": 3.729, "c": 5.7}, "sites": [["Hg", "1a", 0, 0, 0], ["Be", "1c", 0.5, 0.5, 0.5], ["S", "2g", 0, 0.5, 0.3087]]}}, "notes_on_the_results": {"notes": ["Through its 4 S, Hg shares corners with 4 Hg (Hg–S–Hg 94°) and 8 Be. Through its 4 S, Be shares corners with 8 Hg and 4 Be (Be–S–Be 119°).", "No moments survive from a start with parallel spins.", "The band gap is direct, at Γ."]}, "run_times": {"relaxation_and_ground_state": ["The learned potential PET-MAD, first guess at the structure, which DFT may not use (4 atoms): 8 s on 4 vCPUs (AMD EPYC).", "r²SCAN single point, 3 runs (4 atoms): from 4 s (72 k-points) to 7 s (490 k-points) on 4 vCPUs (AMD EPYC), summing to 16 s.", "r²SCAN relaxation (4 atoms, 108 k-points, 5 steps): 4 s on 4 vCPUs (AMD EPYC).", "r²SCAN single point with band energies, 2 runs (4 atoms, 108 k-points): 3 s (bands at 3 k-points) and 7 s (bands at 88 k-points) on 4 vCPUs (AMD EPYC).", "r²SCAN+SOC single point with band energies (4 atoms, 72 k-points, bands at 9 k-points): 6 s on 4 vCPUs (AMD EPYC).", "Together these used 2.9 vCPU-minutes."]}}